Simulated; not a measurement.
{"formula": "Ag2HgSiSeS3", "space_group": "Cm", "property": "Raman spectrum", "method": {"name": "harmonic modes at Γ, from force constants, Born charges and Raman tensors by perturbation theory in r²SCAN, with Placzek's formula for a powder's areas at 532 nm and 300 K, off resonance", "program": "The DFT code, with our own scripts for the modes, their symmetries and their areas", "known_error": "In our tests on 40 insulators, half of 110 measured Raman lines were met within 1.4%, and nine in ten within 7%; the line of largest area was the one that is measured strongest in 8 of 10 crystals (whose spectra we took from memory), and no efficiency was set against a measured one."}, "notes": ["Strongest means of largest area. Widths aren't calculated, and a narrow line may stand taller.", "Only a few kinds of bond are examined in naming a mode's motion, so it may also stretch others.", "The values leave out spin–orbit coupling.", "The remaining notes are on the crystal's structure and ground state.", "r²SCAN puts Cu's and Ag's filled d levels too high, so such a compound's gap is typically 0.6 to 1.1 eV too narrow, and can close."], "caution": "Some of these results are doubtful; see the notes after them.", "structure": {"cell": {"a": 8.042, "b": 7.894, "c": 7.048, "beta": 124.17}, "sites": [["Ag", "4b", 0, 0.2235, 0], ["Hg", "2a", 0.4658, 0, 0.4936], ["Si", "2a", 0.9671, 0, 0.4786], ["Se", "2a", 0.3106, 0, 0.7364], ["S", "2a", 0.8572, 0, 0.6923], ["S", "4b", 0.3718, 0.2835, 0.2588]], "relaxed_in": "r²SCAN", "starting_structure": "a calculated one from the Open Quantum Materials Database"}, "values": {"lines_allowed_by_symmetry": 21, "strongest_line_cm-1": 187, "strongest_line_percent_of_area": 17, "strongest_line_efficiency_1e-9_per_cm_per_sr": 1700, "total_efficiency_1e-9_per_cm_per_sr": 9800, "lines": [{"frequency_cm-1": 20, "symmetry": "A″", "area_percent_of_strongest": null, "kinetic_energy_and_motion": "Hg 50%, Ag 39%"}, {"frequency_cm-1": 26, "symmetry": "A′", "area_percent_of_strongest": null, "kinetic_energy_and_motion": "Ag 47%, Hg 41%"}, {"frequency_cm-1": 45, "symmetry": "A′", "area_percent_of_strongest": null, "kinetic_energy_and_motion": "Hg 60%, Ag 18%"}, {"frequency_cm-1": 47, "symmetry": "A″", "area_percent_of_strongest": null, "kinetic_energy_and_motion": "Ag 86%"}, {"frequency_cm-1": 58, "symmetry": "A′", "area_percent_of_strongest": 35, "kinetic_energy_and_motion": "Ag 89%"}, {"frequency_cm-1": 66, "symmetry": "A″", "area_percent_of_strongest": 23, "kinetic_energy_and_motion": "Ag 91%"}, {"frequency_cm-1": 114, "symmetry": "A″", "area_percent_of_strongest": 71, "kinetic_energy_and_motion": "Se 34%, Ag 28%, S 22%"}, {"frequency_cm-1": 118, "symmetry": "A′", "area_percent_of_strongest": 47, "kinetic_energy_and_motion": "Se 39%, Ag 36%"}, {"frequency_cm-1": 139, "symmetry": "A′", "area_percent_of_strongest": 26, "kinetic_energy_and_motion": "Se 30%, Ag 23%, S 22%"}, {"frequency_cm-1": 168, "symmetry": "A″", "area_percent_of_strongest": 2, "kinetic_energy_and_motion": "Se 43%, S 39%"}, {"frequency_cm-1": 187, "symmetry": "A′", "area_percent_of_strongest": 100, "kinetic_energy_and_motion": "Se 48%, S 30%"}, {"frequency_cm-1": 220, "symmetry": "A″", "area_percent_of_strongest": 8, "kinetic_energy_and_motion": "S 94%"}, {"frequency_cm-1": 232, "symmetry": "A′", "area_percent_of_strongest": 73, "kinetic_energy_and_motion": "S 74%, Se 19%"}, {"frequency_cm-1": 241, "symmetry": "A″", "area_percent_of_strongest": 11, "kinetic_energy_and_motion": "S 81%"}, {"frequency_cm-1": 249, "symmetry": "A′", "area_percent_of_strongest": 23, "kinetic_energy_and_motion": "S 85%"}, {"frequency_cm-1": 268, "symmetry": "A″", "area_percent_of_strongest": 13, "kinetic_energy_and_motion": "S 90%"}, {"frequency_cm-1": 270, "symmetry": "A′", "area_percent_of_strongest": 80, "kinetic_energy_and_motion": "S 92%"}, {"frequency_cm-1": 331, "symmetry": "A′", "area_percent_of_strongest": 53, "kinetic_energy_and_motion": "S 57%, Si 29%"}, {"frequency_cm-1": 427, "symmetry": "A′", "area_percent_of_strongest": 8, "kinetic_energy_and_motion": "Si 53%, S 45%; stretches Si–S"}, {"frequency_cm-1": 472, "symmetry": "A″", "area_percent_of_strongest": "<1", "kinetic_energy_and_motion": "Si 62%, S 38%; stretches Si–S"}, {"frequency_cm-1": 502, "symmetry": "A′", "area_percent_of_strongest": 1, "kinetic_energy_and_motion": "Si 64%, S 36%; stretches Si–S"}], "optical_modes_by_where_symmetry_allows_them": {"Raman and infrared": "12A′ + 9A″"}, "mean_electronic_permittivity": 7.26}, "ground_state": {"method": "r²SCAN", "program": "dft", "energy_above_hull_meV_per_atom": 29, "magnetic_order": "none"}, "notes_on_the_results": {"notes": ["Its lines under 50 cm⁻¹ aren't counted among the strongest, in the shares or in the efficiencies. They lie close to the laser's own line, and their areas go nearly as the inverse square of an unsure frequency. As calculated, and in percent of the strongest line above 50 cm⁻¹, those areas are 5 at 20, 90 at 26, 204 at 45 and 56 at 47 cm⁻¹.", "The line at 270 cm⁻¹ is 80% as strong as the strongest, so the calculation's error could make them change places.", "In the vibration at 187 cm⁻¹, with the largest move of an atom taken as 0.1 Å, the first-order changes of length include −0.07 to +0.09 Å for Ag–S (2.52 to 2.55 Å long, and changing most at 2.55), −0.12 Å for Hg–Se (2.62 Å long) and +0.03 Å for Ag–Se (2.71 Å long).", "For the three strongest lines above 50 cm⁻¹, the sites with at least 15% of the kinetic energy are: Se (48%) and S2 (20%) in the A′ line at 187 cm⁻¹; S2 (71%) and S1 (21%) in the A′ line at 270 cm⁻¹; S2 (71%) and Se (19%) in the A′ line at 232 cm⁻¹. An element's sites are numbered in the structure's order.", "With a least direct gap of only 0.87 eV in r²SCAN, the Raman strengths are rough, and in our test a gap of 1.2 eV gave ZnO the wrong strongest line. They grow fast as a gap narrows, so any error in the gap shows in them, and a laser of 2.33 eV that is near the real gap, or above it, gives other strengths, by resonance.", "Polar modes are given at their transverse frequencies, with only the Raman area that is scattered within about 15 cm⁻¹ of those. Their longitudinal and oblique waves scatter at other frequencies, up to 523 cm⁻¹, and are left out of the lines, the total and the shares.", "A separate calculation of its harmonic spectrum, by frozen waves, found no imaginary mode at its own wavevectors."]}, "run_times": {"this_property": ["r²SCAN DFPT Γ-point phonons, permittivity and Born charges with their ground state (8 atoms, 128 k-points, 432-point k-mesh for the density and further k-points of its own for the field's response): 2.3 min on 16 vCPUs (AMD EPYC).", "r²SCAN DFPT Γ-point phonons with their ground state (8 atoms, 480 k-points): 1.9 min on 16 vCPUs (AMD EPYC).", "r²SCAN DFPT Raman tensors and χ⁽²⁾ with their ground state (8 atoms, 4×4×4 k-mesh, 800-point k-mesh for the density and further k-points of its own for the field's response): 19 min on 16 vCPUs (AMD EPYC).", "Together these used 6.3 vCPU-hours."]}}